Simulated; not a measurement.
{"formula": "Na2TlCeI6", "space_group": "R3", "property": "magnetic ordering temperature, exchange couplings and magnons", "method": {"name": "r²SCAN+U (U = 1 eV on Ce) fit to collinear orders' energies, with a classical Monte Carlo", "program": "The DFT code and UppASD 6.0.2", "known_error": "Our tests had too few crystals with such spins to give its error."}, "notes": ["These values belong to the calculated collinear order, which may well not be the real one, and another order would have others.", "The couplings are from the energies of collinear orders, with the relaxed crystal held. 10 runs were made, in cells of up to 40 atoms. The k-meshes have 8 to 18 points.", "The remaining notes are on the crystal's structure and ground state.", "In our tests on UO₂, CeO₂ and CeF₃, the gap in r²SCAN+U was about 1 to 3 eV too narrow (against the measured gaps in Chen and Kaltsoyannis, J. Phys. Chem. C 126, 11426, 2022; Lukens et al., Chemical Science, 2023; and Itoh et al., Journal of Luminescence, 2009).", "r²SCAN+U can choose the wrong magnetic order, or give one to a crystal that really has none."], "caution": "Some of these results are doubtful; see the notes after them.", "structure": {"cell": {"a": 8.155, "c": 22.458}, "sites": [["Na", "3a", 0, 0, 0], ["Na", "3a", 0, 0, 0.4889], ["Tl", "3a", 0, 0, 0.1889], ["Ce", "3a", 0, 0, 0.6768], ["I", "9b", -0.002, 0.3396, 0.4167], ["I", "9b", 0.0148, 0.6275, 0.2543]], "relaxed_in": "r²SCAN+U (U = 1 eV on Ce)", "starting_structure": "a calculated one from the Alexandria database"}, "values": {"curie_temperature_K": null}, "ground_state": {"method": "r²SCAN+U", "program": "dft", "energy_above_hull_meV_per_atom": 25, "magnetic_order": "ferromagnetic", "kind_of_order_is_decided_in_this_method": false}, "notes_on_the_results": {"notes": ["The fit is too poor for any of the figures below to be given as a value. Such a misfit comes from couplings of more than two spins, from orbitals that are filled differently in different orders, or from longer couplings than could be fitted.", "They are fitted to E = −Σ J e·e over pairs of unit vectors, so a positive J favours parallel spins. There are 2 couplings, out to 8.8 Å, which take in those of longer bonds. Of the couplings, 1 is too small to tell from none, and taken as none. The fit misses the energies by 0.00 meV per spin, where those energies span 0.02 meV per spin. The spins are Ce 1.0 μB, by the orders' net moments. Spin–orbit coupling is left out, and the functional describes the f moments of Ce badly, so what follows may be far from the truth.", "No coupling reaches 0.01 meV, so its spins are as good as free, and there are no values.", "The remaining notes are on the crystal's structure and ground state.", "The magnetic order is undecided, since the lowest states are too close to rank with confidence. The spins lie 8.2 Å or more apart and hardly couple, so they would be paramagnetic at all but the lowest temperatures."]}, "run_times": {"this_property": ["r²SCAN+U single point, 8 runs (spin-polarised): from 65 s (20 atoms, 12 k-points) to 5.4 min (40 atoms, 8 k-points) on 16 vCPUs (Intel Xeon), summing to 22 min.", "r²SCAN+U single point, 2 runs (20 atoms, 16 k-points, spin-polarised): 2.5 to 3.7 min each on 4 vCPUs (Intel Xeon).", "Together these used 6.3 vCPU-hours."]}}